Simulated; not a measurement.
{"series": "Core levels after adsorption of SiMe3(NMe2) on hydroxylated HfO₂", "what_changes": "its form and face", "about": "These values are gathered from the members' own records, and the series may have further members that aren't given here. A pair of members is compared in the methods that have both. The methods disagree on it if two put it in opposite orders, each by more than any stated margin, and it's otherwise too close to tell if one is within that margin. Signs are counted likewise. A percentage is null where the mean size is within the margin. Agreement between methods doesn't show that they're right.", "quantities": [{"quantity": "Si 2p3/2 binding energy from the clean face's vacuum level, in eV", "methods_and_checks": ["Plane-wave PAW DFT in VASP 6.6.1, as the difference of total energies with and without a core hole, corrected on a surface for the hole's periodic images. Each functional takes the same structure, which r²SCAN+rVV10 in our DFT code relaxed, mostly from a learned potential's proposal. Each element's binding energies are tied to one measured line, so the functionals' agreement on their size shows little, and it's their changes between members that test them. The runs have a frozen core, and on our test molecules r²SCAN's 2p shifts of Al, Si, P and S were on average 6 to 7% larger than all-electron PySCF's, by up to 0.6 eV, and some metals' were off by as large a share or more. A small shift whose initial- and final-state parts nearly cancel can be off by a larger one. A member with unlike atoms of an element gives the sort that its note names. Unless the quantity names an element, that atom can be of another element from one member to the next, as the one that binds comes first. Outside metals each face has its own zero, its vacuum level, so a change of binding energy between faces includes that of their potentials, and spectra wouldn't show it as it stands. Members can differ in their site and coverage, and their own records have the known errors."], "members": [{"member": "hydroxylated monoclinic HfO₂(-111), with 2.3 terminal OH and 2.3 bridging OH per nm²", "note": "2p3/2 of Si in SiMe3(NMe2), bonded to N and 3 C; its sort is unchecked against measurements", "r²SCAN": 105.92, "HSE06": 105.95, "PBEsol": 105.87}, {"member": "amorphous HfO₂ with 6.7 OH per nm²", "note": "2p3/2 of Si in SiMe3(NMe2), bonded to N and 3 C; its sort is unchecked against measurements", "r²SCAN": 105.38, "HSE06": 105.42, "PBEsol": 105.31}], "agreement": {"margin": 0.1, "all methods": {"on_each_member's_sign": {"agree": 2, "disagree": 0}, "on_each_pair's_order": {"agree": 1, "disagree": 0}}, "HSE06 against r²SCAN": {"on_each_member's_sign": {"agree": 2, "disagree": 0}, "on_each_pair's_order": {"agree": 1, "disagree": 0}, "mean_difference": 0.035, "mean_absolute_difference_as_percent_of_the_mean_size": 0.0, "mean_absolute_difference_in_changes_between_members_as_percent_of_their_mean_size": 1.9}, "PBEsol against r²SCAN": {"on_each_member's_sign": {"agree": 2, "disagree": 0}, "on_each_pair's_order": {"agree": 1, "disagree": 0}, "mean_difference": -0.06, "mean_absolute_difference_as_percent_of_the_mean_size": 0.1, "mean_absolute_difference_in_changes_between_members_as_percent_of_their_mean_size": 3.7}}}, {"quantity": "shift from free SiMe3(NMe2)'s Si bonded to N and 3 C, in eV", "methods_and_checks": ["Plane-wave PAW DFT in VASP 6.6.1, as the difference of total energies with and without a core hole, corrected on a surface for the hole's periodic images. Each functional takes the same structure, which r²SCAN+rVV10 in our DFT code relaxed, mostly from a learned potential's proposal. Each element's binding energies are tied to one measured line, so the functionals' agreement on their size shows little, and it's their changes between members that test them. The runs have a frozen core, and on our test molecules r²SCAN's 2p shifts of Al, Si, P and S were on average 6 to 7% larger than all-electron PySCF's, by up to 0.6 eV, and some metals' were off by as large a share or more. A small shift whose initial- and final-state parts nearly cancel can be off by a larger one. A member with unlike atoms of an element gives the sort that its note names. Unless the quantity names an element, that atom can be of another element from one member to the next, as the one that binds comes first. Outside metals each face has its own zero, its vacuum level, so a change of binding energy between faces includes that of their potentials, and spectra wouldn't show it as it stands. Members can differ in their site and coverage, and their own records have the known errors."], "members": [{"member": "hydroxylated monoclinic HfO₂(-111), with 2.3 terminal OH and 2.3 bridging OH per nm²", "note": "2p3/2 of Si in SiMe3(NMe2), bonded to N and 3 C; counted from free SiMe3(NMe2)'s Si bonded to N and 3 C; its sort is unchecked against measurements", "r²SCAN": 0.06, "HSE06": 0.07, "PBEsol": 0.01}, {"member": "amorphous HfO₂ with 6.7 OH per nm²", "note": "2p3/2 of Si in SiMe3(NMe2), bonded to N and 3 C; counted from free SiMe3(NMe2)'s Si bonded to N and 3 C; its sort is unchecked against measurements", "r²SCAN": -0.47, "HSE06": -0.46, "PBEsol": -0.55}], "agreement": {"margin": 0.1, "all methods": {"on_each_member's_sign": {"agree": 1, "disagree": 0, "too_close_to_tell": 1}, "on_each_pair's_order": {"agree": 1, "disagree": 0}}, "HSE06 against r²SCAN": {"on_each_member's_sign": {"agree": 1, "disagree": 0, "too_close_to_tell": 1}, "on_each_pair's_order": {"agree": 1, "disagree": 0}, "mean_difference": 0.01, "mean_absolute_difference_as_percent_of_the_mean_size": 3.8, "mean_absolute_difference_in_changes_between_members_as_percent_of_their_mean_size": 0.0}, "PBEsol against r²SCAN": {"on_each_member's_sign": {"agree": 1, "disagree": 0, "too_close_to_tell": 1}, "on_each_pair's_order": {"agree": 1, "disagree": 0}, "mean_difference": -0.065, "mean_absolute_difference_as_percent_of_the_mean_size": 24.5, "mean_absolute_difference_in_changes_between_members_as_percent_of_their_mean_size": 5.7}}}, {"quantity": "N 1s binding energy from the clean face's vacuum level, in eV", "methods_and_checks": ["Plane-wave PAW DFT in VASP 6.6.1, as the difference of total energies with and without a core hole, corrected on a surface for the hole's periodic images. Each functional takes the same structure, which r²SCAN+rVV10 in our DFT code relaxed, mostly from a learned potential's proposal. Each element's binding energies are tied to one measured line, so the functionals' agreement on their size shows little, and it's their changes between members that test them. The runs have a frozen core, and on our test molecules r²SCAN's 2p shifts of Al, Si, P and S were on average 6 to 7% larger than all-electron PySCF's, by up to 0.6 eV, and some metals' were off by as large a share or more. A small shift whose initial- and final-state parts nearly cancel can be off by a larger one. A member with unlike atoms of an element gives the sort that its note names. Unless the quantity names an element, that atom can be of another element from one member to the next, as the one that binds comes first. Outside metals each face has its own zero, its vacuum level, so a change of binding energy between faces includes that of their potentials, and spectra wouldn't show it as it stands. Members can differ in their site and coverage, and their own records have the known errors."], "members": [{"member": "hydroxylated monoclinic HfO₂(-111), with 2.3 terminal OH and 2.3 bridging OH per nm²", "note": "1s of N in SiMe3(NMe2), bonded to 2 C and Si, and to Hf of the surface; its sort is unchecked against measurements", "r²SCAN": 404.13, "HSE06": 404.21, "PBEsol": 404.23}, {"member": "amorphous HfO₂ with 6.7 OH per nm²", "note": "1s of N in SiMe3(NMe2), bonded to 2 C and Si, and to Hf of the surface; its sort is unchecked against measurements", "r²SCAN": 403.47, "HSE06": 403.53, "PBEsol": 403.54}], "agreement": {"margin": 0.1, "all methods": {"on_each_member's_sign": {"agree": 2, "disagree": 0}, "on_each_pair's_order": {"agree": 1, "disagree": 0}}, "HSE06 against r²SCAN": {"on_each_member's_sign": {"agree": 2, "disagree": 0}, "on_each_pair's_order": {"agree": 1, "disagree": 0}, "mean_difference": 0.07, "mean_absolute_difference_as_percent_of_the_mean_size": 0.0, "mean_absolute_difference_in_changes_between_members_as_percent_of_their_mean_size": 3.0}, "PBEsol against r²SCAN": {"on_each_member's_sign": {"agree": 2, "disagree": 0}, "on_each_pair's_order": {"agree": 1, "disagree": 0}, "mean_difference": 0.085, "mean_absolute_difference_as_percent_of_the_mean_size": 0.0, "mean_absolute_difference_in_changes_between_members_as_percent_of_their_mean_size": 4.5}}}, {"quantity": "shift from free SiMe3(NMe2)'s N bonded to 2 C and Si, in eV", "methods_and_checks": ["Plane-wave PAW DFT in VASP 6.6.1, as the difference of total energies with and without a core hole, corrected on a surface for the hole's periodic images. Each functional takes the same structure, which r²SCAN+rVV10 in our DFT code relaxed, mostly from a learned potential's proposal. Each element's binding energies are tied to one measured line, so the functionals' agreement on their size shows little, and it's their changes between members that test them. The runs have a frozen core, and on our test molecules r²SCAN's 2p shifts of Al, Si, P and S were on average 6 to 7% larger than all-electron PySCF's, by up to 0.6 eV, and some metals' were off by as large a share or more. A small shift whose initial- and final-state parts nearly cancel can be off by a larger one. A member with unlike atoms of an element gives the sort that its note names. Unless the quantity names an element, that atom can be of another element from one member to the next, as the one that binds comes first. Outside metals each face has its own zero, its vacuum level, so a change of binding energy between faces includes that of their potentials, and spectra wouldn't show it as it stands. Members can differ in their site and coverage, and their own records have the known errors."], "members": [{"member": "hydroxylated monoclinic HfO₂(-111), with 2.3 terminal OH and 2.3 bridging OH per nm²", "note": "1s of N in SiMe3(NMe2), bonded to 2 C and Si, and to Hf of the surface; counted from free SiMe3(NMe2)'s N bonded to 2 C and Si; its sort is unchecked against measurements", "r²SCAN": 0.4, "HSE06": 0.44, "PBEsol": 0.35}, {"member": "amorphous HfO₂ with 6.7 OH per nm²", "note": "1s of N in SiMe3(NMe2), bonded to 2 C and Si, and to Hf of the surface; counted from free SiMe3(NMe2)'s N bonded to 2 C and Si; its sort is unchecked against measurements", "r²SCAN": -0.27, "HSE06": -0.23, "PBEsol": -0.35}], "agreement": {"margin": 0.1, "all methods": {"on_each_member's_sign": {"agree": 2, "disagree": 0}, "on_each_pair's_order": {"agree": 1, "disagree": 0}}, "HSE06 against r²SCAN": {"on_each_member's_sign": {"agree": 2, "disagree": 0}, "on_each_pair's_order": {"agree": 1, "disagree": 0}, "mean_difference": 0.04, "mean_absolute_difference_as_percent_of_the_mean_size": 11.9, "mean_absolute_difference_in_changes_between_members_as_percent_of_their_mean_size": 0.0}, "PBEsol against r²SCAN": {"on_each_member's_sign": {"agree": 2, "disagree": 0}, "on_each_pair's_order": {"agree": 1, "disagree": 0}, "mean_difference": -0.065, "mean_absolute_difference_as_percent_of_the_mean_size": 19.4, "mean_absolute_difference_in_changes_between_members_as_percent_of_their_mean_size": 4.5}}}, {"quantity": "C 1s binding energy from the clean face's vacuum level, in eV", "methods_and_checks": ["Plane-wave PAW DFT in VASP 6.6.1, as the difference of total energies with and without a core hole, corrected on a surface for the hole's periodic images. Each functional takes the same structure, which r²SCAN+rVV10 in our DFT code relaxed, mostly from a learned potential's proposal. Each element's binding energies are tied to one measured line, so the functionals' agreement on their size shows little, and it's their changes between members that test them. The runs have a frozen core, and on our test molecules r²SCAN's 2p shifts of Al, Si, P and S were on average 6 to 7% larger than all-electron PySCF's, by up to 0.6 eV, and some metals' were off by as large a share or more. A small shift whose initial- and final-state parts nearly cancel can be off by a larger one. A member with unlike atoms of an element gives the sort that its note names. Unless the quantity names an element, that atom can be of another element from one member to the next, as the one that binds comes first. Outside metals each face has its own zero, its vacuum level, so a change of binding energy between faces includes that of their potentials, and spectra wouldn't show it as it stands. Members can differ in their site and coverage, and their own records have the known errors."], "members": [{"member": "hydroxylated monoclinic HfO₂(-111), with 2.3 terminal OH and 2.3 bridging OH per nm²", "note": "1s of C in SiMe3(NMe2), bonded to 3 H and N; its sort is unchecked against measurements", "r²SCAN": 290.48, "HSE06": 290.52, "PBEsol": 290.42}, {"member": "amorphous HfO₂ with 6.7 OH per nm²", "note": "1s of C in SiMe3(NMe2), bonded to 3 H and N; its sort is unchecked against measurements", "r²SCAN": 290.06, "HSE06": 290.1, "PBEsol": 289.96}], "agreement": {"margin": 0.1, "all methods": {"on_each_member's_sign": {"agree": 2, "disagree": 0}, "on_each_pair's_order": {"agree": 1, "disagree": 0}}, "HSE06 against r²SCAN": {"on_each_member's_sign": {"agree": 2, "disagree": 0}, "on_each_pair's_order": {"agree": 1, "disagree": 0}, "mean_difference": 0.04, "mean_absolute_difference_as_percent_of_the_mean_size": 0.0, "mean_absolute_difference_in_changes_between_members_as_percent_of_their_mean_size": 0.0}, "PBEsol against r²SCAN": {"on_each_member's_sign": {"agree": 2, "disagree": 0}, "on_each_pair's_order": {"agree": 1, "disagree": 0}, "mean_difference": -0.08, "mean_absolute_difference_as_percent_of_the_mean_size": 0.0, "mean_absolute_difference_in_changes_between_members_as_percent_of_their_mean_size": 9.5}}}, {"quantity": "shift from free SiMe3(NMe2)'s C bonded to 3 H and N, in eV", "methods_and_checks": ["Plane-wave PAW DFT in VASP 6.6.1, as the difference of total energies with and without a core hole, corrected on a surface for the hole's periodic images. Each functional takes the same structure, which r²SCAN+rVV10 in our DFT code relaxed, mostly from a learned potential's proposal. Each element's binding energies are tied to one measured line, so the functionals' agreement on their size shows little, and it's their changes between members that test them. The runs have a frozen core, and on our test molecules r²SCAN's 2p shifts of Al, Si, P and S were on average 6 to 7% larger than all-electron PySCF's, by up to 0.6 eV, and some metals' were off by as large a share or more. A small shift whose initial- and final-state parts nearly cancel can be off by a larger one. A member with unlike atoms of an element gives the sort that its note names. Unless the quantity names an element, that atom can be of another element from one member to the next, as the one that binds comes first. Outside metals each face has its own zero, its vacuum level, so a change of binding energy between faces includes that of their potentials, and spectra wouldn't show it as it stands. Members can differ in their site and coverage, and their own records have the known errors."], "members": [{"member": "hydroxylated monoclinic HfO₂(-111), with 2.3 terminal OH and 2.3 bridging OH per nm²", "note": "1s of C in SiMe3(NMe2), bonded to 3 H and N; counted from free SiMe3(NMe2)'s C bonded to 3 H and N; its sort is unchecked against measurements", "r²SCAN": -0.68, "HSE06": -0.65, "PBEsol": -0.73}, {"member": "amorphous HfO₂ with 6.7 OH per nm²", "note": "1s of C in SiMe3(NMe2), bonded to 3 H and N; counted from free SiMe3(NMe2)'s C bonded to 3 H and N; its sort is unchecked against measurements", "r²SCAN": -1.1, "HSE06": -1.07, "PBEsol": -1.19}], "agreement": {"margin": 0.1, "all methods": {"on_each_member's_sign": {"agree": 2, "disagree": 0}, "on_each_pair's_order": {"agree": 1, "disagree": 0}}, "HSE06 against r²SCAN": {"on_each_member's_sign": {"agree": 2, "disagree": 0}, "on_each_pair's_order": {"agree": 1, "disagree": 0}, "mean_difference": 0.03, "mean_absolute_difference_as_percent_of_the_mean_size": 3.4, "mean_absolute_difference_in_changes_between_members_as_percent_of_their_mean_size": 0.0}, "PBEsol against r²SCAN": {"on_each_member's_sign": {"agree": 2, "disagree": 0}, "on_each_pair's_order": {"agree": 1, "disagree": 0}, "mean_difference": -0.07, "mean_absolute_difference_as_percent_of_the_mean_size": 7.9, "mean_absolute_difference_in_changes_between_members_as_percent_of_their_mean_size": 9.5}}}, {"quantity": "shift from free SiMe3(NMe2)'s C bonded to 3 H and Si, in eV", "methods_and_checks": ["Plane-wave PAW DFT in VASP 6.6.1, as the difference of total energies with and without a core hole, corrected on a surface for the hole's periodic images. Each functional takes the same structure, which r²SCAN+rVV10 in our DFT code relaxed, mostly from a learned potential's proposal. Each element's binding energies are tied to one measured line, so the functionals' agreement on their size shows little, and it's their changes between members that test them. The runs have a frozen core, and on our test molecules r²SCAN's 2p shifts of Al, Si, P and S were on average 6 to 7% larger than all-electron PySCF's, by up to 0.6 eV, and some metals' were off by as large a share or more. A small shift whose initial- and final-state parts nearly cancel can be off by a larger one. A member with unlike atoms of an element gives the sort that its note names. Unless the quantity names an element, that atom can be of another element from one member to the next, as the one that binds comes first. Outside metals each face has its own zero, its vacuum level, so a change of binding energy between faces includes that of their potentials, and spectra wouldn't show it as it stands. Members can differ in their site and coverage, and their own records have the known errors."], "members": [{"member": "hydroxylated monoclinic HfO₂(-111), with 2.3 terminal OH and 2.3 bridging OH per nm²", "note": "1s of C in SiMe3(NMe2), bonded to 3 H and Si; counted from free SiMe3(NMe2)'s C bonded to 3 H and Si; its sort is unchecked against measurements", "r²SCAN": -0.13, "HSE06": -0.12, "PBEsol": -0.18}, {"member": "amorphous HfO₂ with 6.7 OH per nm²", "note": "1s of C in SiMe3(NMe2), bonded to 3 H and Si; counted from free SiMe3(NMe2)'s C bonded to 3 H and Si; its sort is unchecked against measurements", "r²SCAN": -0.61, "HSE06": -0.59, "PBEsol": -0.69}], "agreement": {"margin": 0.1, "all methods": {"on_each_member's_sign": {"agree": 2, "disagree": 0}, "on_each_pair's_order": {"agree": 1, "disagree": 0}}, "HSE06 against r²SCAN": {"on_each_member's_sign": {"agree": 2, "disagree": 0}, "on_each_pair's_order": {"agree": 1, "disagree": 0}, "mean_difference": 0.015, "mean_absolute_difference_as_percent_of_the_mean_size": 4.1, "mean_absolute_difference_in_changes_between_members_as_percent_of_their_mean_size": 2.1}, "PBEsol against r²SCAN": {"on_each_member's_sign": {"agree": 2, "disagree": 0}, "on_each_pair's_order": {"agree": 1, "disagree": 0}, "mean_difference": -0.065, "mean_absolute_difference_as_percent_of_the_mean_size": 17.6, "mean_absolute_difference_in_changes_between_members_as_percent_of_their_mean_size": 6.2}}}, {"quantity": "shift from the substrate's own line, of a surface atom that the species has changed, in eV", "methods_and_checks": ["Plane-wave PAW DFT in VASP 6.6.1, as the difference of total energies with and without a core hole, corrected on a surface for the hole's periodic images. Each functional takes the same structure, which r²SCAN+rVV10 in our DFT code relaxed, mostly from a learned potential's proposal. Each element's binding energies are tied to one measured line, so the functionals' agreement on their size shows little, and it's their changes between members that test them. The runs have a frozen core, and on our test molecules r²SCAN's 2p shifts of Al, Si, P and S were on average 6 to 7% larger than all-electron PySCF's, by up to 0.6 eV, and some metals' were off by as large a share or more. A small shift whose initial- and final-state parts nearly cancel can be off by a larger one. A member with unlike atoms of an element gives the sort that its note names. Unless the quantity names an element, that atom can be of another element from one member to the next, as the one that binds comes first. Outside metals each face has its own zero, its vacuum level, so a change of binding energy between faces includes that of their potentials, and spectra wouldn't show it as it stands. Members can differ in their site and coverage, and their own records have the known errors."], "members": [{"member": "hydroxylated monoclinic HfO₂(-111), with 2.3 terminal OH and 2.3 bridging OH per nm²", "note": "4f7/2 of surface Hf bonded to 6 O, and to N of the species; its sort is unchecked against measurements", "r²SCAN": 0.21, "HSE06": 0.24, "PBEsol": 0.19}, {"member": "amorphous HfO₂ with 6.7 OH per nm²", "note": "4f7/2 of surface Hf bonded to 6 O, and to N of the species; its sort is unchecked against measurements", "r²SCAN": 0.28, "HSE06": 0.3, "PBEsol": 0.24}], "agreement": {"margin": 0.1, "all methods": {"on_each_member's_sign": {"agree": 2, "disagree": 0}, "on_each_pair's_order": {"agree": 0, "disagree": 0, "too_close_to_tell": 1}}, "HSE06 against r²SCAN": {"on_each_member's_sign": {"agree": 2, "disagree": 0}, "on_each_pair's_order": {"agree": 0, "disagree": 0, "too_close_to_tell": 1}, "mean_difference": 0.025, "mean_absolute_difference_as_percent_of_the_mean_size": 10.2, "mean_absolute_difference_in_changes_between_members_as_percent_of_their_mean_size": null}, "PBEsol against r²SCAN": {"on_each_member's_sign": {"agree": 2, "disagree": 0}, "on_each_pair's_order": {"agree": 0, "disagree": 0, "too_close_to_tell": 1}, "mean_difference": -0.03, "mean_absolute_difference_as_percent_of_the_mean_size": 12.2, "mean_absolute_difference_in_changes_between_members_as_percent_of_their_mean_size": null}}}]}